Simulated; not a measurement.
{"formula": "MgIn2O4", "space_group": "P4_122", "property": "band gap under pressure", "method": {"name": "r²SCAN, from cells of slightly less and more volume with the shape and atoms relaxed, at 0 K", "program": "dft", "known_error": "In our tests of r²SCAN on nine mostly stiff crystals without moments, the gap's dE/d ln V was on average 1.0 eV from the measured one and its dE/dP 7 meV per GPa, though a soft crystal's error per GPa can be many times that."}, "notes": ["The remaining notes are on the crystal's structure and ground state.", "The gap of an oxide of Zn, Cd, In or tetravalent Sn in r²SCAN is often half the real one."], "values": {"gap_slope_with_pressure_meV_per_GPa": 29.6, "gap_slope_with_log_volume_eV": -4.6, "least_direct_gap_slope_with_log_volume_eV": -4.51, "hydrostatic_bulk_modulus_GPa": 156}, "structure": {"cell": {"a": 6.278, "c": 8.883}, "sites": [["Mg", "4a", 0, 0.2371, 0], ["In", "4b", 0.5, 0.2374, 0], ["In", "4c", 0.2485, 0.2485, 0.375], ["O", "8d", 0.0137, 0.2434, 0.7644], ["O", "8d", 0.2447, 0.4752, 0.9946]], "relaxed_in": "r²SCAN", "starting_structure": "a calculated one from the Open Quantum Materials Database"}, "ground_state": {"method": "r²SCAN", "program": "dft", "energy_above_hull_meV_per_atom": 27, "band_gap_eV": 2.1, "magnetic_order": "none"}, "notes_on_the_results": {"notes": ["With 2% less and more volume (steps of 0.02 in ln V), and the shape and atoms relaxed, the pressure changes by +3.25 and −2.98 GPa, which is a bulk modulus of 156 GPa. Each 1% of volume changes a by 0.34% and c by 0.32%.", "The r²SCAN gap changes by +92 meV when squeezed and by −92 meV when stretched, so dE/d ln V is −4.60 eV and dE/dP is 29.6 meV per GPa.", "The least direct gap changes by +90 meV when squeezed and by −90 meV when stretched, so its dE/d ln V is −4.51 eV and its dE/dP is 29.0 meV per GPa."]}, "run_times": {"this_property": ["r²SCAN relaxation in a fixed cell, 5 runs (28 atoms, 108 k-points): from 17 s (2 steps) to 32 s (4 steps) on 16 vCPUs (AMD EPYC), summing to 2.0 min.", "r²SCAN single point with band energies, 3 runs (28 atoms, 36 k-points, bands at 16 k-points): 27 s each on 4 vCPUs (AMD EPYC), summing to 81 s.", "Together these used 37 vCPU-minutes."]}}